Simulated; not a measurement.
{"series": "Loss of OiPr from Si(OiPr)Z3 as a radical, in the gas", "what_changes": "the ligand Z, which stays", "about": "These values are gathered from the members' own records, and the series may have further members that aren't given here. A pair of members is compared in the methods that have both. The methods disagree on it if two put it in opposite orders, each by more than any stated margin, and it's otherwise too close to tell if one is within that margin. Signs are counted likewise. A percentage is null where the mean size is within the margin. Agreement between methods doesn't show that they're right.", "quantities": [{"quantity": "the reaction's enthalpy at 298 K, in kJ/mol", "methods_and_checks": ["Single points, in Gaussian bases, on PBE0-D3(BJ) structures, with shared vibrational and spin–orbit terms. CCSD(T) is in a triple-zeta basis, with MP2's correction to quadruple zeta. A member may never have been made. The check that follows covers only the members that are marked as within it. On 36 measured main-group bond enthalpies (nearly all to H, halogens or alkyls, and none of them to Ga or In), ωB97M-V is off by a mean of 10 kJ/mol (3.1%), and passes the marks that were set beforehand."], "members": [{"member": "SiH3(OiPr) (Z = H)", "ωB97M-V": 465.0, "PBE0-D3(BJ)": 437.3, "r²SCAN-D4": 430.3, "ωB97M(2)": 468.6, "CCSD(T)": 468.3}, {"member": "SiMe3(OiPr) (Z = Me)", "ωB97M-V": 501.7, "PBE0-D3(BJ)": 468.1, "r²SCAN-D4": 464.0, "ωB97M(2)": 502.5, "CCSD(T)": 503.0}, {"member": "SiF3(OiPr) (Z = F)", "ωB97M-V": 533.9, "PBE0-D3(BJ)": 504.1, "r²SCAN-D4": 499.6, "ωB97M(2)": 532.8, "CCSD(T)": 540.8}, {"member": "SiCl3(OiPr) (Z = Cl)", "ωB97M-V": 500.2, "PBE0-D3(BJ)": 468.5, "r²SCAN-D4": 462.8, "ωB97M(2)": 505.1, "CCSD(T)": 506.5}, {"member": "Si(NMe2)3(OiPr) (Z = NMe2, dimethylamido)", "ωB97M-V": 521.4, "PBE0-D3(BJ)": 484.4, "r²SCAN-D4": 476.4, "ωB97M(2)": 519.2, "CCSD(T)": 521.7}, {"member": "Si(OMe)3(OiPr) (Z = OMe, methoxo)", "ωB97M-V": 531.6, "PBE0-D3(BJ)": 497.9, "r²SCAN-D4": 491.2, "ωB97M(2)": 530.0, "CCSD(T)": 535.1}, {"member": "Si(OiPr)4 (Z = OiPr, isopropoxo)", "ωB97M-V": 537.7, "PBE0-D3(BJ)": 502.9, "r²SCAN-D4": 496.7, "ωB97M(2)": 535.4, "CCSD(T)": 540.3}], "agreement": {"margin": 4.0, "all methods": {"on_each_member's_sign": {"agree": 7, "disagree": 0}, "on_each_pair's_order": {"agree": 18, "disagree": 0, "too_close_to_tell": 3}}, "PBE0-D3(BJ) against ωB97M-V": {"on_each_member's_sign": {"agree": 7, "disagree": 0}, "on_each_pair's_order": {"agree": 18, "disagree": 0, "too_close_to_tell": 3}, "mean_difference": -32.6, "mean_absolute_difference_as_percent_of_the_mean_size": 6.4, "mean_absolute_difference_in_changes_between_members_as_percent_of_their_mean_size": 12.7}, "r²SCAN-D4 against ωB97M-V": {"on_each_member's_sign": {"agree": 7, "disagree": 0}, "on_each_pair's_order": {"agree": 18, "disagree": 0, "too_close_to_tell": 3}, "mean_difference": -38.6, "mean_absolute_difference_as_percent_of_the_mean_size": 7.5, "mean_absolute_difference_in_changes_between_members_as_percent_of_their_mean_size": 15.1}, "ωB97M(2) against ωB97M-V": {"on_each_member's_sign": {"agree": 7, "disagree": 0}, "on_each_pair's_order": {"agree": 18, "disagree": 0, "too_close_to_tell": 3}, "mean_difference": 0.3, "mean_absolute_difference_as_percent_of_the_mean_size": 0.5, "mean_absolute_difference_in_changes_between_members_as_percent_of_their_mean_size": 11.3}, "CCSD(T) against ωB97M-V": {"on_each_member's_sign": {"agree": 7, "disagree": 0}, "on_each_pair's_order": {"agree": 18, "disagree": 0, "too_close_to_tell": 3}, "mean_difference": 3.46, "mean_absolute_difference_as_percent_of_the_mean_size": 0.7, "mean_absolute_difference_in_changes_between_members_as_percent_of_their_mean_size": 9.7}}}, {"quantity": "the length of the bond that breaks, in Å", "methods_and_checks": ["Relaxed in PBE0-D3(BJ), in the DFT code. On 33 measured gas-phase bond lengths, PBE0-D3(BJ) is off by a mean of 0.009 Å (0.5%), and passes the marks that were set beforehand."], "members": [{"member": "SiH3(OiPr) (Z = H)", "PBE0-D3(BJ)": 1.64}, {"member": "SiMe3(OiPr) (Z = Me)", "PBE0-D3(BJ)": 1.653}, {"member": "SiF3(OiPr) (Z = F)", "PBE0-D3(BJ)": 1.593}, {"member": "SiCl3(OiPr) (Z = Cl)", "PBE0-D3(BJ)": 1.604}, {"member": "Si(NMe2)3(OiPr) (Z = NMe2, dimethylamido)", "PBE0-D3(BJ)": 1.646}, {"member": "Si(OMe)3(OiPr) (Z = OMe, methoxo)", "PBE0-D3(BJ)": 1.622}, {"member": "Si(OiPr)4 (Z = OiPr, isopropoxo)", "PBE0-D3(BJ)": 1.626}]}]}